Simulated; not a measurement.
{"formula": "ScTe2", "space_group": "Cmcm", "property": "plasma frequency and Fermi velocity", "method": {"name": "r²SCAN+rVV10", "program": "The DFT code and BoltzTraP2 26.3.1", "known_error": "In our tests on 28 metals, its plasma frequencies missed the measured ones by 13% in the median and were mostly too high, most of all in the magnets Fe and FeSn, at 1.7 and 2.6 times the measured."}, "caution": "Some of these results are doubtful; see the notes after them.", "values": {"plasma_frequency_eV": null, "rms_fermi_velocity_1e5_m_per_s": null, "resistivity_times_mean_free_path_1e-16_ohm_m2": null}, "structure": {"cell": {"a": 4.149, "b": 15.018, "c": 5.723}, "sites": [["Sc", "4c", 0, 0.1759, 0.25], ["Te", "4c", 0, 0.5335, 0.25], ["Te", "4c", 0, 0.8146, 0.25]], "relaxed_in": "r²SCAN+rVV10", "starting_structure": "a calculated one from the Alexandria database"}, "ground_state": {"method": "r²SCAN+rVV10", "program": "dft", "energy_above_hull_meV_per_atom": 64, "magnetic_order": "none"}, "notes_on_the_results": {"notes": ["The sums over the Fermi surface are at 300 K, without spin–orbit coupling. The plasma frequency is Drude's, unscreened. All electrons are taken to have one mean free path λ, which isn't calculated. Correlations that make electrons heavier are left out. The figures below failed a check, so they are only a guide, and aren't given as values.", "The plasma frequency is 5.44 eV along c, 0.90 along a and 0.72 along b, with a root mean square of 3.21. The root-mean-square velocity is 8.17 × 10⁵ m/s. On their own k-mesh, these sums have 0.18 states per eV and atom at the Fermi level.", "The resistivity times λ is 17.8 × 10⁻¹⁶ Ω m² along c, 202 along a and 311 along b, with a harmonic mean of 46.7.", "These figures aren't settled: between the two densest k-meshes that were used, the lowest, the middle and the highest plasma frequency differ by 0.02, 0.33 and 0.59 eV, and their root mean square by 9%.", "A check of the slopes at some points suggests that the interpolation makes the plasma frequency about 5% too high.", "The remaining notes are on the crystal's structure and ground state.", "Another structure of this formula, one from Alexandria in space group Immm, lies 7 meV per atom below the crystal."]}, "run_times": {"this_property": ["r²SCAN+rVV10 single point with band energies (6 atoms, 288 k-points, bands at 83 k-points): 16 s on 4 vCPUs (AMD EPYC).", "r²SCAN+rVV10 single point with band energies, 14 runs (6 atoms, 288 k-points): from 9 s (bands at 320 k-points) to 51 s (bands at 2,520 k-points) on 16 vCPUs (AMD EPYC), summing to 4.6 min.", "BoltzTraP2, band interpolation and Boltzmann transport, 4 runs (6 atoms): from 4 s (5 bands, 83 irreducible k-points) to 14 s (5 bands, 1,410 irreducible k-points) on 4 vCPUs (AMD EPYC), summing to 28 s.", "BoltzTraP2, band interpolation and Boltzmann transport, 2 runs (6 atoms, 5 bands): 85 s (3,627 irreducible k-points) and 7.0 min (10,080 irreducible k-points) on 32 vCPUs (AMD EPYC).", "Together these used 5.7 vCPU-hours."]}}